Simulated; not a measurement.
{"material": "amorphous Ti₀.₉B₀.₁O₁.₁₉N₀.₅₁ on 4H-SiC", "family": "amorphous insulators on GaN and silicon carbide", "design": {"channel": "4H-SiC", "host": "Ti", "guest": "B", "share": 0.1, "nitrogen": 0.3}, "what": "one periodic stack of amorphous Ti₀.₉B₀.₁O₁.₁₉N₀.₅₁ and 4H-SiC(0001), with two interfaces", "formula": "Ti36B4C120H24N24O54Si120", "method": "Quenched from the melt with the learned potential PET-MAD, and partly relaxed in r²SCAN with the channel's inner planes held. The barriers use this stack's line-up, HSE06 edges for the channel, and dielectric-dependent PBE0 edges for the vibrating glass. The channel is two mirrored halves, whose backs are capped with hydrogen and face each other across a gap.", "check_against_measurements": {"summary": "Barriers for holes were compared with 18 photoemission values from three groups, mostly of simple oxides on GaN. A change of insulator within one group's values was 0.63 eV off, against 1.03 eV for predicting no change, but among the metal oxides alone it was hardly better than predicting no change. Barriers for electrons failed the same check (1.6 eV off, no better than no change), and oxynitrides, the interface's own dipole and the other properties are unchecked.", "properties": {"barrier for holes": {"bar": "missed, with an error in a change of 0.63 eV, where 0.5 was allowed and predicting no change gives 1.03", "least_change_taken_as_resolved": "0.65 eV"}}, "failed": {"barrier for electrons": "an error in a change of 1.63 eV, against a bar of 0.50 and 1.60 for predicting no change"}}, "known_limit": "Against 12 measured cases on GaN and SiC, ten of this method's conduction edges were within about 0.8 eV, as often high as low. MgO's was about 3 eV too low, and that of an oxide of Al and Ti 1.5 eV too high. So a change in the barrier for electrons between insulators was no better than predicting none.", "caveats": ["By our own rule, a cell is partly crystallised if its cations' strongest Bragg peak is over half a perfect crystal's. Glassy ones have 0.15 to 0.4 of it, and some lie between.", "The hybrid's gaps of these glasses can miss those of real films by about 2 eV either way. Silica's is 9.9 eV against a measured 8.9 (Afanas'ev and Stesmans, 2000), and MgO's barriers on GaN are 2.3 eV for holes and 0.1 for electrons, against a measured 1.2 and 2.8 (Supardan and colleagues, 2019)."], "quench_ps": 13.8, "partly_crystallised": false, "strongest_bragg_peak_of_the_cations": 0.288, "barriers_ev": {"electrons": -0.594, "holes": 0.756}, "r2scan_gap_at_one_k_point_ev": 1.889, "largest_force_left_ev_angstrom": 0.118, "structure_from_learned_potential": {"lattice_angstrom": [[9.228, 5.328, 0.0], [-9.228, 5.328, 0.0], [0.0, 0.0, 44.671]], "sites_fractional": [["Si", 0.9971, 0.4984, 0.6133], ["Si", 0.1683, 0.8388, 0.6131], ["Si", 0.9977, 0.0024, 0.6141], ["Si", 0.1664, 0.3349, 0.6134], ["Si", 0.3355, 0.6681, 0.6134], ["Si", 0.3325, 0.1682, 0.6124], ["Si", 0.4969, 0.4988, 0.6136], ["Si", 0.6656, 0.8379, 0.6134], ["Si", 0.4986, 0.002, 0.6121], ["Si", 0.6663, 0.3365, 0.6125], ["Si", 0.8352, 0.6662, 0.6136], ["Si", 0.8314, 0.1676, 0.613], ["C", 0.1666, 0.668, 0.6006], ["C", 0.3339, 0.0033, 0.5982], ["C", 0.1652, 0.1679, 0.5995], ["C", 0.3319, 0.5005, 0.5992], ["C", 0.499, 0.835, 0.5987], ["C", 0.4987, 0.3347, 0.5987], ["C", 0.6659, 0.6683, 0.6009], ["C", 0.8325, 0.0016, 0.5992], ["C", 0.6663, 0.1683, 0.599], ["C", 0.8335, 0.5007, 0.5982], ["C", 0.9997, 0.8364, 0.5998], ["C", 0.9997, 0.3329, 0.5993], ["Si", 0.1666, 0.6669, 0.5576], ["Si", 0.3335, 0.0007, 0.5566], ["Si", 0.1662, 0.1668, 0.5572], ["Si", 0.333, 0.4999, 0.5571], ["Si", 0.4998, 0.8335, 0.5569], ["Si", 0.4998, 0.3336, 0.5569], ["Si", 0.6664, 0.6668, 0.5577], ["Si", 0.8332, 0.0002, 0.5571], ["Si", 0.6667, 0.167, 0.5569], ["Si", 0.8334, 0.5001, 0.5568], ["Si", 0.9999, 0.834, 0.5574], ["Si", 0.9999, 0.3331, 0.5571], ["C", 0.1667, 0.5, 0.5431], ["C", 0.3333, 0.8333, 0.5431], ["C", 0.1667, 1.0, 0.5431], ["C", 0.3333, 0.3333, 0.5431], ["C", 0.5, 0.6667, 0.5431], ["C", 0.5, 0.1667, 0.5431], ["C", 0.6667, 0.5, 0.5431], ["C", 0.8333, 0.8333, 0.5431], ["C", 0.6667, 1.0, 0.5431], ["C", 0.8333, 0.3333, 0.5431], ["C", 0.0, 0.6667, 0.5431], ["C", 0.0, 0.1667, 0.5431], ["Si", 0.1667, 0.5, 0.5007], ["Si", 0.3333, 0.8333, 0.5007], ["Si", 0.1667, 1.0, 0.5007], ["Si", 0.3333, 0.3333, 0.5007], ["Si", 0.5, 0.6667, 0.5007], ["Si", 0.5, 0.1667, 0.5007], ["Si", 0.6667, 0.5, 0.5007], ["Si", 0.8333, 0.8333, 0.5007], ["Si", 0.6667, 1.0, 0.5007], ["Si", 0.8333, 0.3333, 0.5007], ["Si", 0.0, 0.6667, 0.5007], ["Si", 0.0, 0.1667, 0.5007], ["C", 0.1667, 0.6667, 0.4866], ["C", 0.3333, 0.0, 0.4866], ["C", 0.1667, 0.1667, 0.4866], ["C", 0.3333, 0.5, 0.4866], ["C", 0.5, 0.8333, 0.4866], ["C", 0.5, 0.3333, 0.4866], ["C", 0.6667, 0.6667, 0.4866], ["C", 0.8333, 0.0, 0.4866], ["C", 0.6667, 0.1667, 0.4866], ["C", 0.8333, 0.5, 0.4866], ["C", 0.0, 0.8333, 0.4866], ["C", 0.0, 0.3333, 0.4866], ["Si", 0.1667, 0.6667, 0.4444], ["Si", 0.3333, 0.0, 0.4444], ["Si", 0.1667, 0.1667, 0.4444], ["Si", 0.3333, 0.5, 0.4444], ["Si", 0.5, 0.8333, 0.4444], ["Si", 0.5, 0.3333, 0.4444], ["Si", 0.6667, 0.6667, 0.4444], ["Si", 0.8333, 0.0, 0.4444], ["Si", 0.6667, 0.1667, 0.4444], ["Si", 0.8333, 0.5, 0.4444], ["Si", 0.0, 0.8333, 0.4444], ["Si", 0.0, 0.3333, 0.4444], ["C", 1.0, 0.5, 0.4304], ["C", 0.1667, 0.8333, 0.4304], ["C", 0.0, 0.0, 0.4304], ["C", 0.1667, 0.3333, 0.4304], ["C", 0.3333, 0.6667, 0.4304], ["C", 0.3333, 0.1667, 0.4304], ["C", 0.5, 0.5, 0.4304], ["C", 0.6667, 0.8333, 0.4304], ["C", 0.5, 1.0, 0.4304], ["C", 0.6667, 0.3333, 0.4304], ["C", 0.8333, 0.6667, 0.4304], ["C", 0.8333, 0.1667, 0.4304], ["Si", 1.0, 0.5, 0.388], ["Si", 0.1667, 0.8333, 0.388], ["Si", 0.0, 0.0, 0.388], ["Si", 0.1667, 0.3333, 0.388], ["Si", 0.3333, 0.6667, 0.388], ["Si", 0.3333, 0.1667, 0.388], ["Si", 0.5, 0.5, 0.388], ["Si", 0.6667, 0.8333, 0.388], ["Si", 0.5, 1.0, 0.388], ["Si", 0.6667, 0.3333, 0.388], ["Si", 0.8333, 0.6667, 0.388], ["Si", 0.8333, 0.1667, 0.388], ["C", 0.1667, 0.6667, 0.3739], ["C", 0.3333, 0.0, 0.3739], ["C", 0.1667, 0.1667, 0.3739], ["C", 0.3333, 0.5, 0.3739], ["C", 0.5, 0.8333, 0.3739], ["C", 0.5, 0.3333, 0.3739], ["C", 0.6667, 0.6667, 0.3739], ["C", 0.8333, 0.0, 0.3739], ["C", 0.6667, 0.1667, 0.3739], ["C", 0.8333, 0.5, 0.3739], ["C", 0.0, 0.8333, 0.3739], ["C", 0.0, 0.3333, 0.3739], ["H", 0.1667, 0.6667, 0.3499], ["H", 0.3333, 0.0, 0.3499], ["H", 0.1667, 0.1667, 0.3499], ["H", 0.3333, 0.5, 0.3499], ["H", 0.5, 0.8333, 0.3499], ["H", 0.5, 0.3333, 0.3499], ["H", 0.6667, 0.6667, 0.3499], ["H", 0.8333, 0.0, 0.3499], ["H", 0.6667, 0.1667, 0.3499], ["H", 0.8333, 0.5, 0.3499], ["H", 0.0, 0.8333, 0.3499], ["H", 0.0, 0.3333, 0.3499], ["Si", 0.9953, 0.5, 0.9999], ["Si", 0.1651, 0.8331, 0.9986], ["Si", 0.9959, 0.001, 0.9995], ["Si", 0.1649, 0.3361, 0.9989], ["Si", 0.3326, 0.6704, 0.0004], ["Si", 0.3325, 0.1683, 0.9985], ["Si", 0.4977, 0.5046, 0.9998], ["Si", 0.666, 0.8369, 1.0], ["Si", 0.4988, 0.0018, 0.9999], ["Si", 0.6639, 0.333, 0.0014], ["Si", 0.8306, 0.6666, 0.0017], ["Si", 0.8318, 0.1688, 0.001], ["C", 0.1634, 0.6668, 0.0136], ["C", 0.331, 0.0011, 0.0134], ["C", 0.1655, 0.1679, 0.0128], ["C", 0.3305, 0.5015, 0.0139], ["C", 0.5, 0.8367, 0.0145], ["C", 0.4971, 0.3354, 0.0134], ["C", 0.6652, 0.6693, 0.0143], ["C", 0.832, 0.0021, 0.0145], ["C", 0.6647, 0.1669, 0.0144], ["C", 0.8305, 0.4998, 0.0148], ["C", 0.9994, 0.8353, 0.0136], ["C", 0.9987, 0.3353, 0.0139], ["Si", 0.166, 0.6667, 0.0561], ["Si", 0.3326, 0.0001, 0.056], ["Si", 0.1667, 0.1668, 0.0557], ["Si", 0.3327, 0.5, 0.0561], ["Si", 0.5002, 0.8341, 0.0564], ["Si", 0.499, 0.3336, 0.0561], ["Si", 0.6661, 0.6671, 0.0565], ["Si", 0.8332, 0.0002, 0.0565], ["Si", 0.6662, 0.1663, 0.0566], ["Si", 0.833, 0.4999, 0.0568], ["Si", 0.0005, 0.8341, 0.0562], ["Si", 0.0002, 0.3339, 0.0563], ["C", 0.1667, 0.5, 0.0703], ["C", 0.3333, 0.8333, 0.0703], ["C", 0.1667, 1.0, 0.0703], ["C", 0.3333, 0.3333, 0.0703], ["C", 0.5, 0.6667, 0.0703], ["C", 0.5, 0.1667, 0.0703], ["C", 0.6667, 0.5, 0.0703], ["C", 0.8333, 0.8333, 0.0703], ["C", 0.6667, 1.0, 0.0703], ["C", 0.8333, 0.3333, 0.0703], ["C", 0.0, 0.6667, 0.0703], ["C", 0.0, 0.1667, 0.0703], ["Si", 0.1667, 0.5, 0.1127], ["Si", 0.3333, 0.8333, 0.1127], ["Si", 0.1667, 1.0, 0.1127], ["Si", 0.3333, 0.3333, 0.1127], ["Si", 0.5, 0.6667, 0.1127], ["Si", 0.5, 0.1667, 0.1127], ["Si", 0.6667, 0.5, 0.1127], ["Si", 0.8333, 0.8333, 0.1127], ["Si", 0.6667, 1.0, 0.1127], ["Si", 0.8333, 0.3333, 0.1127], ["Si", 0.0, 0.6667, 0.1127], ["Si", 0.0, 0.1667, 0.1127], ["C", 0.1667, 0.6667, 0.1268], ["C", 0.3333, 0.0, 0.1268], ["C", 0.1667, 0.1667, 0.1268], ["C", 0.3333, 0.5, 0.1268], ["C", 0.5, 0.8333, 0.1268], ["C", 0.5, 0.3333, 0.1268], ["C", 0.6667, 0.6667, 0.1268], ["C", 0.8333, 0.0, 0.1268], ["C", 0.6667, 0.1667, 0.1268], ["C", 0.8333, 0.5, 0.1268], ["C", 0.0, 0.8333, 0.1268], ["C", 0.0, 0.3333, 0.1268], ["Si", 0.1667, 0.6667, 0.1691], ["Si", 0.3333, 0.0, 0.1691], ["Si", 0.1667, 0.1667, 0.1691], ["Si", 0.3333, 0.5, 0.1691], ["Si", 0.5, 0.8333, 0.1691], ["Si", 0.5, 0.3333, 0.1691], ["Si", 0.6667, 0.6667, 0.1691], ["Si", 0.8333, 0.0, 0.1691], ["Si", 0.6667, 0.1667, 0.1691], ["Si", 0.8333, 0.5, 0.1691], ["Si", 0.0, 0.8333, 0.1691], ["Si", 0.0, 0.3333, 0.1691], ["C", 1.0, 0.5, 0.1831], ["C", 0.1667, 0.8333, 0.1831], ["C", 0.0, 0.0, 0.1831], ["C", 0.1667, 0.3333, 0.1831], ["C", 0.3333, 0.6667, 0.1831], ["C", 0.3333, 0.1667, 0.1831], ["C", 0.5, 0.5, 0.1831], ["C", 0.6667, 0.8333, 0.1831], ["C", 0.5, 1.0, 0.1831], ["C", 0.6667, 0.3333, 0.1831], ["C", 0.8333, 0.6667, 0.1831], ["C", 0.8333, 0.1667, 0.1831], ["Si", 1.0, 0.5, 0.2255], ["Si", 0.1667, 0.8333, 0.2255], ["Si", 0.0, 0.0, 0.2255], ["Si", 0.1667, 0.3333, 0.2255], ["Si", 0.3333, 0.6667, 0.2255], ["Si", 0.3333, 0.1667, 0.2255], ["Si", 0.5, 0.5, 0.2255], ["Si", 0.6667, 0.8333, 0.2255], ["Si", 0.5, 1.0, 0.2255], ["Si", 0.6667, 0.3333, 0.2255], ["Si", 0.8333, 0.6667, 0.2255], ["Si", 0.8333, 0.1667, 0.2255], ["C", 0.1667, 0.6667, 0.2396], ["C", 0.3333, 0.0, 0.2396], ["C", 0.1667, 0.1667, 0.2396], ["C", 0.3333, 0.5, 0.2396], ["C", 0.5, 0.8333, 0.2396], ["C", 0.5, 0.3333, 0.2396], ["C", 0.6667, 0.6667, 0.2396], ["C", 0.8333, 0.0, 0.2396], ["C", 0.6667, 0.1667, 0.2396], ["C", 0.8333, 0.5, 0.2396], ["C", 0.0, 0.8333, 0.2396], ["C", 0.0, 0.3333, 0.2396], ["H", 0.1667, 0.6667, 0.2635], ["H", 0.3333, 0.0, 0.2635], ["H", 0.1667, 0.1667, 0.2635], ["H", 0.3333, 0.5, 0.2635], ["H", 0.5, 0.8333, 0.2635], ["H", 0.5, 0.3333, 0.2635], ["H", 0.6667, 0.6667, 0.2635], ["H", 0.8333, 0.0, 0.2635], ["H", 0.6667, 0.1667, 0.2635], ["H", 0.8333, 0.5, 0.2635], ["H", 0.0, 0.8333, 0.2635], ["H", 0.0, 0.3333, 0.2635], ["Ti", 0.9754, 0.9232, 0.8345], ["O", 0.2674, 0.1385, 0.764], ["Ti", 0.2442, 0.0589, 0.8882], ["Ti", 0.1872, 0.5168, 0.8068], ["O", 0.3924, 0.5223, 0.8686], ["O", 0.2815, 0.6641, 0.7487], ["Ti", 0.3347, 0.5142, 0.6822], ["Ti", 0.2961, 0.6206, 0.8806], ["Ti", 0.5036, 0.8412, 0.677], ["O", 0.9856, 0.6081, 0.8561], ["O", 0.9223, 0.6646, 0.9152], ["O", 0.4171, 0.7573, 0.9091], ["O", 0.4943, 0.0006, 0.649], ["N", 0.6553, 0.009, 0.6984], ["O", 0.3333, 0.8429, 0.695], ["N", 0.984, 0.9969, 0.9602], ["Ti", 0.6726, 0.8027, 0.88], ["O", 0.9765, 0.7956, 0.8074], ["O", 0.665, 0.862, 0.6499], ["O", 0.4991, 0.5261, 0.9634], ["O", 0.9911, 0.0181, 0.6507], ["O", 0.8252, 0.1671, 0.6503], ["O", 0.1676, 0.3379, 0.6509], ["O", 0.5925, 0.8706, 0.8532], ["O", 0.637, 0.6387, 0.7372], ["N", 0.7323, 0.3211, 0.8649], ["Ti", 0.1578, 0.1736, 0.6803], ["N", 0.8629, 0.3796, 0.912], ["Ti", 0.0023, 0.8172, 0.9409], ["O", 0.1875, 0.0301, 0.697], ["O", 0.3574, 0.0153, 0.9109], ["Ti", 0.3052, 0.3296, 0.8615], ["O", 0.2837, 0.2413, 0.904], ["Ti", 0.3548, 0.3131, 0.7455], ["O", 0.352, 0.4636, 0.7637], ["Ti", 0.3397, 0.8365, 0.9404], ["Ti", 0.5033, 0.1654, 0.9378], ["O", 0.7388, 0.9675, 0.9021], ["Ti", 0.843, 0.5225, 0.678], ["O", 0.5922, 0.8597, 0.7595], ["Ti", 0.1388, 0.7691, 0.8359], ["N", 0.1279, 0.7999, 0.7485], ["N", 0.9991, 0.1868, 0.9138], ["B", 0.6448, 0.7271, 0.7126], ["N", 0.4879, 0.0121, 0.961], ["B", 0.9922, 0.1797, 0.8817], ["N", 0.1718, 0.51, 0.6985], ["N", 0.1309, 0.5003, 0.9018], ["O", 0.0923, 0.6198, 0.8015], ["B", 0.6272, 0.508, 0.7282], ["N", 0.1633, 0.8253, 0.9594], ["O", 0.0924, 0.1595, 0.8643], ["Ti", 0.9539, 0.4382, 0.871], ["B", 0.7094, 0.306, 0.8986], ["Ti", 0.2797, 0.9698, 0.7677], ["N", 0.555, 0.3779, 0.746], ["Ti", 0.5749, 0.2498, 0.839], ["O", 0.4785, 0.4799, 0.6501], ["Ti", 0.1523, 0.1801, 0.9384], ["O", 0.9748, 0.4872, 0.963], ["O", 0.6415, 0.3464, 0.804], ["N", 0.8979, 0.2022, 0.8613], ["O", 0.2414, 0.329, 0.8234], ["N", 0.6708, 0.4978, 0.6983], ["Ti", 0.3124, 0.999, 0.6766], ["Ti", 0.9979, 0.6865, 0.7764], ["Ti", 0.612, 0.0204, 0.7417], ["O", 0.046, 0.3454, 0.7921], ["O", 0.7749, 0.8374, 0.7035], ["Ti", 0.4329, 0.8669, 0.8253], ["O", 0.9567, 0.0515, 0.8109], ["Ti", 0.8078, 0.4937, 0.9361], ["O", 0.6313, 0.1499, 0.9059], ["O", 0.7255, 0.1947, 0.7588], ["N", 0.5029, 0.6899, 0.7003], ["Ti", 0.6863, 0.0889, 0.8688], ["O", 0.8271, 0.822, 0.8588], ["N", 0.3304, 0.3387, 0.7005], ["O", 0.6095, 0.6647, 0.9084], ["O", 0.3986, 0.2257, 0.8559], ["O", 0.8366, 0.6605, 0.965], ["N", 0.663, 0.3407, 0.6506], ["O", 0.495, 0.1694, 0.6926], ["O", 0.8317, 0.1663, 0.9637], ["Ti", 0.5153, 0.3521, 0.6768], ["N", 0.6695, 0.8446, 0.9609], ["Ti", 0.0027, 0.3526, 0.681], ["O", 0.4407, 0.0094, 0.7471], ["Ti", 0.6752, 0.1929, 0.677], ["O", 0.1207, 0.459, 0.8447], ["N", 0.5636, 0.0728, 0.8361], ["Ti", 0.0284, 0.3793, 0.933], ["O", 0.006, 0.6438, 0.6991], ["O", 0.6328, 0.3709, 0.9132], ["N", 0.8318, 0.3373, 0.6965], ["O", 0.985, 0.4802, 0.6495], ["O", 0.3919, 0.6803, 0.8029], ["Ti", 0.832, 0.0035, 0.6807], ["Ti", 0.8243, 0.0177, 0.9416], ["O", 0.339, 0.1746, 0.961], ["Ti", 0.1773, 0.6913, 0.7164], ["N", 0.1565, 0.3313, 0.9603], ["Ti", 0.5149, 0.6808, 0.9417], ["O", 0.1882, 0.8666, 0.6488], ["O", 0.6603, 0.327, 0.9647], ["N", 0.2963, 0.9036, 0.8058], ["N", 0.2892, 0.7594, 0.854], ["O", 0.3263, 0.1669, 0.6494], ["N", 0.3495, 0.6949, 0.9626], ["N", 0.9946, 0.1688, 0.6968], ["O", 0.1416, 0.9376, 0.8539], ["Ti", 0.0343, 0.2349, 0.8248], ["O", 0.8476, 0.6545, 0.6492], ["Ti", 0.6968, 0.3489, 0.7662], ["Ti", 0.4352, 0.6666, 0.7625], ["O", 0.3602, 0.6703, 0.6498], ["O", 0.088, 0.97, 0.9118], ["O", 0.854, 0.5254, 0.7593]]}, "structure_after_r2scan": {"lattice_angstrom": [[9.228, 5.328, 0.0], [-9.228, 5.328, 0.0], [0.0, 0.0, 44.671]], "sites_fractional": [["Si", 0.9969, 0.4971, 0.6135], ["Si", 0.1679, 0.8369, 0.6133], ["Si", 0.9974, 0.0004, 0.614], ["Si", 0.1664, 0.3333, 0.6135], ["Si", 0.3354, 0.6663, 0.6133], ["Si", 0.3322, 0.1664, 0.6125], ["Si", 0.4967, 0.4971, 0.6139], ["Si", 0.6659, 0.8363, 0.6132], ["Si", 0.4982, 0.0001, 0.6121], ["Si", 0.6661, 0.3354, 0.6129], ["Si", 0.8353, 0.6648, 0.6139], ["Si", 0.8317, 0.1663, 0.6132], ["C", 0.1663, 0.6665, 0.6008], ["C", 0.3336, 0.0016, 0.5984], ["C", 0.1651, 0.1664, 0.5998], ["C", 0.332, 0.499, 0.5993], ["C", 0.4991, 0.8336, 0.5988], ["C", 0.4985, 0.3332, 0.599], ["C", 0.666, 0.6668, 0.6012], ["C", 0.8326, 0.0005, 0.5993], ["C", 0.6663, 0.1672, 0.5993], ["C", 0.8334, 0.4996, 0.5986], ["C", 0.9993, 0.8346, 0.6], ["C", 0.9997, 0.332, 0.5996], ["Si", 0.1665, 0.6666, 0.5577], ["Si", 0.3334, 0.0004, 0.5567], ["Si", 0.1662, 0.1665, 0.5572], ["Si", 0.3329, 0.4996, 0.5572], ["Si", 0.4998, 0.8332, 0.5569], ["Si", 0.4997, 0.3333, 0.557], ["Si", 0.6664, 0.6665, 0.5578], ["Si", 0.8333, 0.0001, 0.5571], ["Si", 0.6667, 0.1669, 0.5571], ["Si", 0.8333, 0.4998, 0.5569], ["Si", 0.9997, 0.8336, 0.5575], ["Si", 0.9999, 0.3329, 0.5572], ["C", 0.1667, 0.5, 0.5431], ["C", 0.3333, 0.8333, 0.5431], ["C", 0.1667, 1.0, 0.5431], ["C", 0.3333, 0.3333, 0.5431], ["C", 0.5, 0.6667, 0.5431], ["C", 0.5, 0.1667, 0.5431], ["C", 0.6667, 0.5, 0.5431], ["C", 0.8333, 0.8333, 0.5431], ["C", 0.6667, 1.0, 0.5431], ["C", 0.8333, 0.3333, 0.5431], ["C", 0.0, 0.6667, 0.5431], ["C", 0.0, 0.1667, 0.5431], ["Si", 0.1667, 0.5, 0.5007], ["Si", 0.3333, 0.8333, 0.5007], ["Si", 0.1667, 1.0, 0.5007], ["Si", 0.3333, 0.3333, 0.5007], ["Si", 0.5, 0.6667, 0.5007], ["Si", 0.5, 0.1667, 0.5007], ["Si", 0.6667, 0.5, 0.5007], ["Si", 0.8333, 0.8333, 0.5007], ["Si", 0.6667, 1.0, 0.5007], ["Si", 0.8333, 0.3333, 0.5007], ["Si", 0.0, 0.6667, 0.5007], ["Si", 0.0, 0.1667, 0.5007], ["C", 0.1667, 0.6667, 0.4866], ["C", 0.3333, 0.0, 0.4866], ["C", 0.1667, 0.1667, 0.4866], ["C", 0.3333, 0.5, 0.4866], ["C", 0.5, 0.8333, 0.4866], ["C", 0.5, 0.3333, 0.4866], ["C", 0.6667, 0.6667, 0.4866], ["C", 0.8333, 0.0, 0.4866], ["C", 0.6667, 0.1667, 0.4866], ["C", 0.8333, 0.5, 0.4866], ["C", 0.0, 0.8333, 0.4866], ["C", 0.0, 0.3333, 0.4866], ["Si", 0.1667, 0.6667, 0.4444], ["Si", 0.3333, 0.0, 0.4444], ["Si", 0.1667, 0.1667, 0.4444], ["Si", 0.3333, 0.5, 0.4444], ["Si", 0.5, 0.8333, 0.4444], ["Si", 0.5, 0.3333, 0.4444], ["Si", 0.6667, 0.6667, 0.4444], ["Si", 0.8333, 0.0, 0.4444], ["Si", 0.6667, 0.1667, 0.4444], ["Si", 0.8333, 0.5, 0.4444], ["Si", 0.0, 0.8333, 0.4444], ["Si", 0.0, 0.3333, 0.4444], ["C", 1.0, 0.5, 0.4304], ["C", 0.1667, 0.8333, 0.4304], ["C", 0.0, 0.0, 0.4304], ["C", 0.1667, 0.3333, 0.4304], ["C", 0.3333, 0.6667, 0.4304], ["C", 0.3333, 0.1667, 0.4304], ["C", 0.5, 0.5, 0.4304], ["C", 0.6667, 0.8333, 0.4304], ["C", 0.5, 1.0, 0.4304], ["C", 0.6667, 0.3333, 0.4304], ["C", 0.8333, 0.6667, 0.4304], ["C", 0.8333, 0.1667, 0.4304], ["Si", 1.0, 0.5, 0.388], ["Si", 0.1667, 0.8333, 0.388], ["Si", 0.0, 0.0, 0.388], ["Si", 0.1667, 0.3333, 0.388], ["Si", 0.3333, 0.6667, 0.388], ["Si", 0.3333, 0.1667, 0.388], ["Si", 0.5, 0.5, 0.388], ["Si", 0.6667, 0.8333, 0.388], ["Si", 0.5, 1.0, 0.388], ["Si", 0.6667, 0.3333, 0.388], ["Si", 0.8333, 0.6667, 0.388], ["Si", 0.8333, 0.1667, 0.388], ["C", 0.1667, 0.6667, 0.3739], ["C", 0.3333, 0.0, 0.3739], ["C", 0.1667, 0.1667, 0.3739], ["C", 0.3333, 0.5, 0.3739], ["C", 0.5, 0.8333, 0.3739], ["C", 0.5, 0.3333, 0.3739], ["C", 0.6667, 0.6667, 0.3739], ["C", 0.8333, 0.0, 0.3739], ["C", 0.6667, 0.1667, 0.3739], ["C", 0.8333, 0.5, 0.3739], ["C", 0.0, 0.8333, 0.3739], ["C", 0.0, 0.3333, 0.3739], ["H", 0.1667, 0.6667, 0.3499], ["H", 0.3333, 0.0, 0.3499], ["H", 0.1667, 0.1667, 0.3499], ["H", 0.3333, 0.5, 0.3499], ["H", 0.5, 0.8333, 0.3499], ["H", 0.5, 0.3333, 0.3499], ["H", 0.6667, 0.6667, 0.3499], ["H", 0.8333, 0.0, 0.3499], ["H", 0.6667, 0.1667, 0.3499], ["H", 0.8333, 0.5, 0.3499], ["H", 0.0, 0.8333, 0.3499], ["H", 0.0, 0.3333, 0.3499], ["Si", 0.9973, 0.4968, 1.0], ["Si", 0.1678, 0.8307, 0.999], ["Si", 0.9984, 0.9982, 0.9996], ["Si", 0.1675, 0.3333, 0.9992], ["Si", 0.3351, 0.6686, 0.0007], ["Si", 0.3352, 0.1661, 0.9988], ["Si", 0.4998, 0.5031, 0.0001], ["Si", 0.6682, 0.8353, 0.0002], ["Si", 0.5008, 0.9999, 0.0], ["Si", 0.6658, 0.3312, 0.0012], ["Si", 0.8324, 0.6637, 0.0013], ["Si", 0.8345, 0.1666, 0.0009], ["C", 0.1649, 0.6642, 0.0137], ["C", 0.3331, 0.9993, 0.0136], ["C", 0.1678, 0.1654, 0.0131], ["C", 0.3325, 0.4998, 0.0141], ["C", 0.5021, 0.8351, 0.0147], ["C", 0.4993, 0.334, 0.0134], ["C", 0.6677, 0.6676, 0.0143], ["C", 0.8345, 0.0006, 0.0145], ["C", 0.6674, 0.1657, 0.0143], ["C", 0.8323, 0.4976, 0.0146], ["C", 0.0009, 0.8325, 0.0135], ["C", 0.0007, 0.3329, 0.014], ["Si", 0.1662, 0.6661, 0.0561], ["Si", 0.3329, 0.9997, 0.056], ["Si", 0.167, 0.1662, 0.0558], ["Si", 0.3328, 0.4997, 0.0562], ["Si", 0.5006, 0.8339, 0.0565], ["Si", 0.4994, 0.3334, 0.0561], ["Si", 0.6667, 0.6669, 0.0564], ["Si", 0.8334, 0.9999, 0.0565], ["Si", 0.6666, 0.166, 0.0565], ["Si", 0.8331, 0.4994, 0.0566], ["Si", 0.0006, 0.8336, 0.0561], ["Si", 0.0004, 0.3334, 0.0563], ["C", 0.1667, 0.5, 0.0703], ["C", 0.3333, 0.8333, 0.0703], ["C", 0.1667, 1.0, 0.0703], ["C", 0.3333, 0.3333, 0.0703], ["C", 0.5, 0.6667, 0.0703], ["C", 0.5, 0.1667, 0.0703], ["C", 0.6667, 0.5, 0.0703], ["C", 0.8333, 0.8333, 0.0703], ["C", 0.6667, 1.0, 0.0703], ["C", 0.8333, 0.3333, 0.0703], ["C", 0.0, 0.6667, 0.0703], ["C", 0.0, 0.1667, 0.0703], ["Si", 0.1667, 0.5, 0.1127], ["Si", 0.3333, 0.8333, 0.1127], ["Si", 0.1667, 1.0, 0.1127], ["Si", 0.3333, 0.3333, 0.1127], ["Si", 0.5, 0.6667, 0.1127], ["Si", 0.5, 0.1667, 0.1127], ["Si", 0.6667, 0.5, 0.1127], ["Si", 0.8333, 0.8333, 0.1127], ["Si", 0.6667, 1.0, 0.1127], ["Si", 0.8333, 0.3333, 0.1127], ["Si", 0.0, 0.6667, 0.1127], ["Si", 0.0, 0.1667, 0.1127], ["C", 0.1667, 0.6667, 0.1268], ["C", 0.3333, 0.0, 0.1268], ["C", 0.1667, 0.1667, 0.1268], ["C", 0.3333, 0.5, 0.1268], ["C", 0.5, 0.8333, 0.1268], ["C", 0.5, 0.3333, 0.1268], ["C", 0.6667, 0.6667, 0.1268], ["C", 0.8333, 0.0, 0.1268], ["C", 0.6667, 0.1667, 0.1268], ["C", 0.8333, 0.5, 0.1268], ["C", 0.0, 0.8333, 0.1268], ["C", 0.0, 0.3333, 0.1268], ["Si", 0.1667, 0.6667, 0.1691], ["Si", 0.3333, 0.0, 0.1691], ["Si", 0.1667, 0.1667, 0.1691], ["Si", 0.3333, 0.5, 0.1691], ["Si", 0.5, 0.8333, 0.1691], ["Si", 0.5, 0.3333, 0.1691], ["Si", 0.6667, 0.6667, 0.1691], ["Si", 0.8333, 0.0, 0.1691], ["Si", 0.6667, 0.1667, 0.1691], ["Si", 0.8333, 0.5, 0.1691], ["Si", 0.0, 0.8333, 0.1691], ["Si", 0.0, 0.3333, 0.1691], ["C", 1.0, 0.5, 0.1831], ["C", 0.1667, 0.8333, 0.1831], ["C", 0.0, 0.0, 0.1831], ["C", 0.1667, 0.3333, 0.1831], ["C", 0.3333, 0.6667, 0.1831], ["C", 0.3333, 0.1667, 0.1831], ["C", 0.5, 0.5, 0.1831], ["C", 0.6667, 0.8333, 0.1831], ["C", 0.5, 1.0, 0.1831], ["C", 0.6667, 0.3333, 0.1831], ["C", 0.8333, 0.6667, 0.1831], ["C", 0.8333, 0.1667, 0.1831], ["Si", 1.0, 0.5, 0.2255], ["Si", 0.1667, 0.8333, 0.2255], ["Si", 0.0, 0.0, 0.2255], ["Si", 0.1667, 0.3333, 0.2255], ["Si", 0.3333, 0.6667, 0.2255], ["Si", 0.3333, 0.1667, 0.2255], ["Si", 0.5, 0.5, 0.2255], ["Si", 0.6667, 0.8333, 0.2255], ["Si", 0.5, 1.0, 0.2255], ["Si", 0.6667, 0.3333, 0.2255], ["Si", 0.8333, 0.6667, 0.2255], ["Si", 0.8333, 0.1667, 0.2255], ["C", 0.1667, 0.6667, 0.2396], ["C", 0.3333, 0.0, 0.2396], ["C", 0.1667, 0.1667, 0.2396], ["C", 0.3333, 0.5, 0.2396], ["C", 0.5, 0.8333, 0.2396], ["C", 0.5, 0.3333, 0.2396], ["C", 0.6667, 0.6667, 0.2396], ["C", 0.8333, 0.0, 0.2396], ["C", 0.6667, 0.1667, 0.2396], ["C", 0.8333, 0.5, 0.2396], ["C", 0.0, 0.8333, 0.2396], ["C", 0.0, 0.3333, 0.2396], ["H", 0.1667, 0.6667, 0.2635], ["H", 0.3333, 0.0, 0.2635], ["H", 0.1667, 0.1667, 0.2635], ["H", 0.3333, 0.5, 0.2635], ["H", 0.5, 0.8333, 0.2635], ["H", 0.5, 0.3333, 0.2635], ["H", 0.6667, 0.6667, 0.2635], ["H", 0.8333, 0.0, 0.2635], ["H", 0.6667, 0.1667, 0.2635], ["H", 0.8333, 0.5, 0.2635], ["H", 0.0, 0.8333, 0.2635], ["H", 0.0, 0.3333, 0.2635], ["Ti", 0.981, 0.8903, 0.8341], ["O", 0.2718, 0.1284, 0.764], ["Ti", 0.2487, 0.0503, 0.8878], ["Ti", 0.21, 0.4936, 0.8063], ["O", 0.4102, 0.5148, 0.8701], ["O", 0.3005, 0.6653, 0.7468], ["Ti", 0.3366, 0.5095, 0.6813], ["Ti", 0.3076, 0.6089, 0.8799], ["Ti", 0.5046, 0.8385, 0.6761], ["O", 0.0054, 0.5946, 0.856], ["O", 0.9319, 0.6549, 0.9154], ["O", 0.4206, 0.7477, 0.9093], ["O", 0.4944, 0.9986, 0.6492], ["N", 0.6552, 0.0041, 0.6981], ["O", 0.3343, 0.8396, 0.6945], ["N", 0.9903, 0.9925, 0.9603], ["Ti", 0.6867, 0.7912, 0.8797], ["O", 0.9863, 0.7648, 0.8074], ["O", 0.6661, 0.8599, 0.6499], ["O", 0.5013, 0.5258, 0.9638], ["O", 0.9908, 0.0144, 0.651], ["O", 0.827, 0.1659, 0.6507], ["O", 0.1675, 0.3341, 0.6512], ["O", 0.6091, 0.8601, 0.8527], ["O", 0.6252, 0.6296, 0.7375], ["N", 0.7457, 0.3057, 0.8647], ["Ti", 0.1575, 0.1684, 0.6804], ["N", 0.8729, 0.3692, 0.9119], ["Ti", 0.0074, 0.8098, 0.9408], ["O", 0.1887, 0.0272, 0.6976], ["O", 0.3649, 0.0098, 0.9105], ["Ti", 0.323, 0.3236, 0.8618], ["O", 0.2968, 0.2331, 0.9049], ["Ti", 0.3511, 0.3041, 0.7463], ["O", 0.3375, 0.4483, 0.766], ["Ti", 0.3442, 0.8315, 0.94], ["Ti", 0.5092, 0.1596, 0.9372], ["O", 0.757, 0.9602, 0.9012], ["Ti", 0.8446, 0.5226, 0.678], ["O", 0.5993, 0.856, 0.7605], ["Ti", 0.1608, 0.757, 0.8347], ["N", 0.1378, 0.785, 0.7495], ["N", 0.011, 0.1812, 0.9143], ["B", 0.6415, 0.7199, 0.7119], ["N", 0.491, 0.0074, 0.961], ["B", 0.0087, 0.1732, 0.8822], ["N", 0.1724, 0.5026, 0.6982], ["N", 0.1444, 0.4916, 0.9025], ["O", 0.1154, 0.6018, 0.8011], ["B", 0.6225, 0.5012, 0.7288], ["N", 0.1694, 0.8225, 0.9597], ["O", 0.114, 0.1564, 0.8656], ["Ti", 0.9714, 0.4271, 0.8707], ["B", 0.7215, 0.2929, 0.8983], ["Ti", 0.2858, 0.9583, 0.7674], ["N", 0.5521, 0.3727, 0.7471], ["Ti", 0.5881, 0.2381, 0.8389], ["O", 0.4776, 0.4761, 0.6505], ["Ti", 0.1619, 0.1753, 0.939], ["O", 0.9792, 0.4807, 0.963], ["O", 0.6476, 0.3336, 0.8038], ["N", 0.9156, 0.1926, 0.8611], ["O", 0.258, 0.3218, 0.8235], ["N", 0.6716, 0.4934, 0.6995], ["Ti", 0.3121, 0.9952, 0.6764], ["Ti", 0.0111, 0.6597, 0.7767], ["Ti", 0.6183, 0.0127, 0.7414], ["O", 0.0502, 0.3218, 0.7943], ["O", 0.773, 0.8311, 0.704], ["Ti", 0.4531, 0.8568, 0.824], ["O", 0.9724, 0.0284, 0.8125], ["Ti", 0.8158, 0.4844, 0.9356], ["O", 0.6423, 0.1367, 0.906], ["O", 0.7297, 0.1863, 0.7588], ["N", 0.5013, 0.6842, 0.6996], ["Ti", 0.7029, 0.0801, 0.869], ["O", 0.837, 0.7948, 0.8598], ["N", 0.3316, 0.335, 0.7009], ["O", 0.6195, 0.6614, 0.9096], ["O", 0.4129, 0.2154, 0.8565], ["O", 0.8409, 0.6561, 0.9647], ["N", 0.6632, 0.3389, 0.6513], ["O", 0.495, 0.1664, 0.6931], ["O", 0.8388, 0.1618, 0.9636], ["Ti", 0.515, 0.3478, 0.6776], ["N", 0.6742, 0.844, 0.9612], ["Ti", 0.9993, 0.3461, 0.6808], ["O", 0.4467, 0.0039, 0.7466], ["Ti", 0.674, 0.1889, 0.6768], ["O", 0.1499, 0.4575, 0.8458], ["N", 0.5782, 0.0616, 0.8365], ["Ti", 0.036, 0.3707, 0.9331], ["O", 0.0067, 0.6372, 0.6999], ["O", 0.643, 0.3582, 0.9121], ["N", 0.8304, 0.3299, 0.6971], ["O", 0.9824, 0.4774, 0.6499], ["O", 0.4084, 0.668, 0.8022], ["Ti", 0.8321, 0.9966, 0.6804], ["Ti", 0.8324, 0.0131, 0.9413], ["O", 0.3417, 0.1693, 0.9613], ["Ti", 0.1829, 0.6816, 0.715], ["N", 0.1624, 0.3253, 0.9607], ["Ti", 0.5208, 0.6802, 0.9418], ["O", 0.1859, 0.863, 0.6491], ["O", 0.662, 0.3224, 0.9645], ["N", 0.3105, 0.8894, 0.8052], ["N", 0.3138, 0.7573, 0.8535], ["O", 0.3273, 0.1641, 0.6498], ["N", 0.3547, 0.6939, 0.9629], ["N", 0.9937, 0.1623, 0.6972], ["O", 0.1498, 0.9203, 0.8536], ["Ti", 0.0466, 0.2129, 0.8254], ["O", 0.8473, 0.6531, 0.6498], ["Ti", 0.6958, 0.3365, 0.7653], ["Ti", 0.4474, 0.6585, 0.7609], ["O", 0.3592, 0.6672, 0.6498], ["O", 0.094, 0.9596, 0.9116], ["O", 0.859, 0.5062, 0.7593]]}, "definitions": "The barrier for holes is the channel's valence edge less the insulator's, and that for electrons is the insulator's conduction edge less the channel's. By our own rule, the glass's valence edge passes over one filled level for every 20 anions, which in oxides usually puts it 0.2 to 0.7 eV under the highest, and with nitrogen can put it further. Its conduction edge passes over up to as many empty levels that are spread over fewer than ten atoms.", "run_times": ["r²SCAN and HSE06 on the channel's crystal (8 atoms): 8 s on 16 vCPUs (Intel Xeon).", "melt, quench and vibrations of the glass with PET-MAD, 6 runs (108 atoms): 790 to 1,838 s each on 4 vCPUs (AMD EPYC, Intel Xeon).", "r²SCAN relaxation of the glass in the DFT code, 6 runs (108 atoms): 291 to 974 s each on 16 vCPUs (AMD EPYC, Intel Xeon).", "levels of the glass in the DFT code, once with HSE06 and twice with dielectric-dependent PBE0, 6 runs (108 atoms): 263 to 928 s each on 16 vCPUs (AMD EPYC, Intel Xeon).", "melt and quench of the insulator on the channel with PET-MAD, 10 runs (286 atoms): 912 to 1,858 s each on 16 vCPUs (AMD EPYC, Intel Xeon).", "r²SCAN relaxation of the stack in the DFT code, 10 runs (382 atoms): 251 to 550 s each on 16 vCPUs (AMD EPYC, Intel Xeon)."]}